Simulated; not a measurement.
{"title": "Diffusion of Ga through V₂N, by V vacancies", "series": ["Ga in conducting nitrides, on a metal's site", "Guests in V₂N, on the V site"], "method": "Plane-wave PAW DFT in our DFT code, in a neutral periodic cell of the ideal crystal, of fixed size, at 0 K, with no zero-point energy or spin–orbit coupling. The learned potential PET-MAD-S 1.6 proposed starting structures, and gives none of the values. r²SCAN relaxed them with quicker settings: a 2×2×2 k-mesh, a smearing of 0.2 eV, coarser grids, larger cores for a host's late metals, and plane waves that fade out around 390 eV. r²SCAN's energies are single points at those structures, on a 6×6×6 mesh (interpolated from a coarser one) with that cutoff at 510 eV and a search for lower electronic and magnetic states, and are extrapolated from a smearing of 0.1 eV to none. PBEsol, RPBE and optB86b-vdW gave single points on the coarse mesh, with spin only where r²SCAN has moments and with those structures stretched to each one's own lattice, and take r²SCAN's correction for the mesh.", "search": "The potential found 31 forms and tried 106 paths between them. r²SCAN then made 21 relaxations, screened the saddles that could matter by single points, and made 21 climbing-image elastic bands, from bent starts. No saddle's vibrations were calculated. The search allows one vacancy, within 5.0 Å of the guest, and at most one host atom on a wrong site, so it leaves out clusters of vacancies. This is diffusion through the perfect lattice, while in a real film grain boundaries are often much faster.", "definitions": "The migration barrier is the highest saddle of the lowest path found on which the guest can travel without end, over the defect's lowest form. The pair has to travel as a whole, so the vacancy must also get round the guest, or leave it and come back. A binding energy is positive where the two attract. The activation energies are the highest saddle over the lone guest on its site, with and without the cost of making the vacancy, and hold at low temperature while few guests are paired. But where a vacancy costs less than the binding energy, most guests on these sites are paired in equilibrium, so the one with equilibrium vacancies counts from the pair, and equals the migration barrier. Clusters aren't allowed for. A guest that prefers another sort of site has to pay that difference too. A removed host atom goes to a reservoir at either of two limits. Each is where the host meets that pure element (body-centred cubic V; N₂ gas) or, if that comes first, where the other element's vacancies cost nothing. Each method has its own limits, which are named as in r²SCAN. These are outer bounds, which ignore antisites, the host's other compounds and any that the guest would form. A relaxation volume is by how much the defect would swell the crystal at a fixed shape (which the bulk modulus also assumes), and directions are on the conventional cell's three axes.", "known_errors": "Against measurements, the main method's activation energies with equilibrium vacancies, taken at a pure element's chemical potential or midway between the two and not at these records' narrower limits, were 51% off on average (2.25 eV, and at worst 101% too high, for Mo in MoSi₂) for 10 cases in TiC, ZrC, NbC, NiAl, MoSi₂, TiSi₂, CoSi₂ and TiN, and 9 were too high. That misses our mark for the values. The other functionals erred alike. The cell's size and the search's limits explain a part. The rest, which wasn't tested, is probably that real samples are off stoichiometry, and diffuse by clusters of defects or along boundaries. So diffusion in a real film may be many decades faster. The barrier wasn't checked apart from the other terms. In tests, a final mesh 1.6 times as dense moved 9 barriers by 0.01 eV on average (0.4% of their size, and 0.03 eV at most), and 21 vacancies' formation energies by 0.03 eV on average (1.4% of their size, and 0.13 eV at most). Cells of twice the size moved 14 barriers by 0.09 eV on average (3.0% of their size, and 0.39 eV at most), and 12 vacancies' formation energies by 0.07 eV on average (2.3% of their size, and 0.29 eV at most). VASP in our DFT code's place moved 7 barriers by 0.01 eV on average (0.3% of their size, and 0.02 eV at most), and 4 vacancies' formation energies by 0.01 eV on average (0.3% of their size, and 0.02 eV at most). The search can miss a lower path or form. Of 53 routes that a test searched again, twice as hard and with other potentials, 4 ended with a saddle or a resting form over 0.1 eV lower, and 2 with one that much higher, by up to 23% of the barrier. Binding energies are less sure in proportion. The denser mesh moved 7 of them by 0.03 eV on average (9% of their size, and 0.06 eV at most), and the larger cells moved 10 by 0.04 eV (10%, and 0.14 eV at most).", "host": {"name": "V₂N", "structure": "ε-Fe₂N type, a hexagonal metal with half its octahedral holes filled", "space_group": "P-31m (162)", "r²SCAN lattice constants, Å": [4.876, 4.876, 4.515], "r²SCAN bulk modulus, GPa": 287, "supercell": "108 sites, at least 10.75 Å from their images", "formation energy, eV per atom": {"r²SCAN": -1.1, "PBEsol": -1.12, "RPBE": -0.85, "optB86b-vdW": -1.1}, "r²SCAN mean Bader charges, e": {"V": 0.89, "N": -1.79}, "r²SCAN chemical potentials, in eV from the pure elements'": {"V-rich": {"V": 0.0, "N": -3.29}, "N-rich": {"V": -1.64, "N": 0.0}}}, "values": {"migration barrier, eV": {"r²SCAN": 2.86, "PBEsol": 2.87, "RPBE": 2.75, "optB86b-vdW": 2.83}, "vacancy's formation energy, eV": {"against pure V": {"r²SCAN": 2.77, "PBEsol": 3.0, "RPBE": 2.48, "optB86b-vdW": 2.88}, "V-rich": {"r²SCAN": 2.77, "PBEsol": 3.0, "RPBE": 2.48, "optB86b-vdW": 2.88}, "N-rich": {"r²SCAN": 1.13, "PBEsol": 1.31, "RPBE": 1.21, "optB86b-vdW": 1.23}}, "activation energy with equilibrium vacancies, eV": {"V-rich": {"r²SCAN": 5.15, "PBEsol": 5.49, "RPBE": 4.78, "optB86b-vdW": 5.24}, "N-rich": {"r²SCAN": 3.51, "PBEsol": 3.8, "RPBE": 3.5, "optB86b-vdW": 3.59}}, "binding energy of the lowest pair, eV": {"r²SCAN": 0.48, "PBEsol": 0.38, "RPBE": 0.45, "optB86b-vdW": 0.47}, "activation energy at a fixed concentration of vacancies, eV": {"r²SCAN": 2.38, "PBEsol": 2.49, "RPBE": 2.29, "optB86b-vdW": 2.36}, "r²SCAN binding energy of a pair 4.51 Å apart, partly with the quicker settings, eV": -0.02, "the path's highest hop that moves the guest": {"in which": "the guest moves 2.58 Å", "its top over the lowest pair, eV": {"r²SCAN": 0.64, "PBEsol": 0.6, "RPBE": 0.59, "optB86b-vdW": 0.61}}, "directions": "That barrier is for travel within the (0 0 1) plane or any equivalent. A vacancy that goes further than 5.0 Å from the guest wasn't tried, and might open more directions at that barrier.", "migration barrier in all three dimensions (an upper bound), eV": {"r²SCAN": 2.99, "PBEsol": 2.98, "RPBE": 2.93, "optB86b-vdW": 2.92}, "agreement": "r²SCAN, PBEsol, RPBE and optB86b-vdW put the migration barrier from 2.75 to 2.87 eV, a spread of 4% of r²SCAN's value."}, "rates": {"about": "Each is log₁₀ of a rate in s⁻¹, as ν exp(−E/kT) with that functional's energy. ν is 5.8 THz, the frequency in a sine-shaped well of the limiting hop's r²SCAN height, length and mass. That leaves out the entropy and the number of equivalent hops, which can add two or more decades, and an error of 0.1 eV is 0.75 decades at 400 °C.", "one pair's passages over the highest saddle": {"100 °C": {"r²SCAN": -25.9, "PBEsol": -26.0, "RPBE": -24.3, "optB86b-vdW": -25.5}, "400 °C": {"r²SCAN": -8.7, "PBEsol": -8.7, "RPBE": -7.8, "optB86b-vdW": -8.4}, "800 °C": {"r²SCAN": -0.7, "PBEsol": -0.7, "RPBE": -0.1, "optB86b-vdW": -0.5}}}, "the lowest form, in r²SCAN": {"form": "The guest lies off the sites, 1.42 Å from the nearest. Empty sites: V (1.4 Å from the guest), V (1.4 Å from the guest).", "guest's nearest atoms' distances, Å": {"N": [1.95], "V": [2.41, 2.41]}, "guest's Bader charge, e": 0.12, "guest's Bader volume, Å³": 15.2, "guest's moment, μB": 0.0, "relaxation volume, Å³": 1.3, "atoms around the guest (x y z from it, Å)": "N -1.69 0.97 -0.01; V 1.83 0.92 -1.28; V 0.11 -2.05 1.26; N 0.90 -0.55 2.31; N 0.93 -0.51 -2.32; V -0.73 2.31 -1.07; V -2.37 -0.53 1.05; V 2.48 -0.54 1.12; V 1.70 -1.88 -1.13; N 0.86 2.31 2.25; N -1.57 -1.91 -2.26; N -1.57 -1.92 2.26; N 0.87 2.31 -2.27; N 3.30 0.90 0.02; N 0.87 -3.32 -0.03"}, "the highest saddle, in r²SCAN": {"on a hop in which": "an atom of V moves 2.74 Å", "that atom's nearest atoms' distances, Å": {"N": [1.9, 2.11, 2.38], "V": [2.33, 2.41]}, "guest's nearest atoms' distances, Å": {"N": [2.1, 2.12, 2.18], "V": [2.58, 2.65, 2.68, 2.72]}, "guest's Bader charge, e": 0.25, "guest's Bader volume, Å³": 13.6, "guest's moment, μB": 0.0, "relaxation volume, Å³": 2.3, "atoms around the guest (x y z from it, Å)": "N -0.93 1.52 1.11; N 1.66 -0.05 -1.31; N -0.76 -1.39 -1.49; V -1.33 -2.20 0.12; V 0.76 -1.44 2.10; V 0.80 1.42 2.13; V -1.61 0.03 2.19; V 2.40 1.38 -0.11; V 2.44 -1.41 -0.11; V -0.02 2.83 -0.06; V -2.50 1.37 -0.10; V 0.84 1.39 -2.40; V -1.67 0.00 -2.40; V 0.83 -1.36 -2.51; N 1.65 -2.80 1.01; N 1.60 2.80 -1.23"}, "path": {"about": "Energies here are r²SCAN's with the quicker settings, over form A, which is the lowest with the final ones. These hops can be repeated without end, and each round advances the guest by 2.44 Å along [1 1 0] on average.", "forms": {"A": {"energy, eV": 0.0, "form": "The guest lies off the sites, 1.42 Å from the nearest. Empty sites: V (1.4 Å from the guest), V (1.4 Å from the guest)."}, "B": {"energy, eV": 0.26, "form": "The guest is on a site of V, 0.17 Å from its centre. Empty site: V (2.7 Å from the guest)."}, "C": {"energy, eV": 0.29, "form": "The guest is on a site of V, 0.17 Å from its centre. Empty site: V (2.6 Å from the guest)."}, "D": {"energy, eV": 0.34, "form": "The guest is on a site of V, 0.17 Å from its centre. Empty site: V (2.7 Å from the guest)."}}, "hops": [{"from": "B", "to": "C", "in which": "an atom of V moves 2.71 Å", "top, eV": 2.57}, {"from": "C", "to": "B", "in which": "an atom of V moves 2.71 Å", "top, eV": 2.57}, {"from": "B", "to": "D", "in which": "an atom of V moves 2.74 Å", "top, eV": 2.88}, {"from": "D", "to": "B", "in which": "the guest moves 2.58 Å", "top, eV": 0.63}]}, "run_times": ["r²SCAN relaxation of the perfect supercell, in our DFT code (108 atoms): 55 s on 16 vCPUs (AMD EPYC).", "r²SCAN single points at the full cutoff, on the fine mesh with a search for lower electronic states, and on the coarse mesh, in our DFT code, 2 runs (107 to 108 atoms): 657 to 684 s each on 16 vCPUs (AMD EPYC).", "single points in PBEsol, RPBE, optB86b-vdW, in our DFT code, 2 runs (107 to 108 atoms): 103 to 105 s each on 8 vCPUs (AMD EPYC).", "relaxations of a reference crystal or molecule in each functional, in our DFT code, 8 runs (1 to 9 atoms): 8 to 79 s each on 8 vCPUs (AMD EPYC).", "a search for forms and paths with the learned potential PET-MAD-S 1.6, which only proposes structures (107 atoms): 761 s on 8 vCPUs (AMD EPYC).", "a stretch of the search for the lowest path, which is many r²SCAN relaxations and elastic bands, in our DFT code (107 atoms): 530 s on one H100.", "r²SCAN single points at the full cutoff, on the fine mesh with a search for lower electronic states, and on the coarse mesh, in our DFT code, 9 runs (107 to 108 atoms): 34 to 53 s each on one H100.", "single points in PBEsol, RPBE, optB86b-vdW, in our DFT code, 2 runs (107 to 108 atoms): 10 to 132 s each on one H100.", "a search for single sites' forms with the learned potential PET-MAD-S 1.6, which only proposes structures, 2 runs (107 to 108 atoms): 93 to 533 s each on 4 vCPUs (AMD EPYC).", "r²SCAN relaxations of one site, in our DFT code, 2 runs (107 to 108 atoms): 91 to 436 s each on 8 vCPUs (AMD EPYC, AMD EPYC 9755)."]}